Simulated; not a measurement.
{"formula": "CeAl(BO3)2", "space_group": "R-3", "property": "refractive index and optical absorption", "method": {"name": "r²SCAN+U by independent particles, moved to HSE06's gap, without excitons, local fields, phonons or spin–orbit coupling", "program": "dft", "known_error": "We have no test on magnets, and in our tests on 54 other crystals with direct gaps over 1.2 eV, it missed the refractive index measured below the gap by 3% on average."}, "notes": ["Spin–orbit coupling, which is left out, splits a partly filled f shell, and may change the gap and this spectrum markedly.", "The onsets share the error of HSE06's gap. We have no test on such magnets, and in our tests on 44 magnetic insulators of 3d metals HSE06 missed the measured gap by 0.7 eV on average.", "The remaining notes are on the crystal's structure and ground state.", "In our tests on UO₂, CeO₂ and CeF₃, the gap in r²SCAN+U was about 1 to 3 eV too narrow (against the measured gaps in Chen and Kaltsoyannis, J. Phys. Chem. C 126, 11426, 2022; Lukens et al., Chemical Science, 2023; and Itoh et al., Journal of Luminescence, 2009).", "r²SCAN+U can choose the wrong magnetic order, or give one to a crystal that really has none."], "caution": "Some of these results are doubtful; see the notes after them.", "structure": {"cell": {"a": 4.785, "c": 15.755}, "sites": [["Ce", "3a", 0, 0, 0], ["Al", "3b", 0, 0, 0.5], ["B", "6c", 0, 0, 0.2345], ["O", "18f", 0.021, 0.415, 0.9049]], "relaxed_in": "r²SCAN+U (U = 1 eV on Ce)", "starting_structure": "a calculated one from the Alexandria database"}, "values": {"refractive_index_at_long_wavelengths": 1.72, "electronic_permittivity": 2.95, "refractive_index_at_589_nm": 1.73, "refractive_index_at_589_nm_by_polarisation": {"across c": 1.75, "along c": 1.7}, "birefringence_at_long_wavelengths": 0.047, "birefringence_at_589_nm": 0.048, "abbe_number": 76, "onset_of_direct_absorption_at_1_per_μm_eV": 6.06, "onset_above_band_gap_eV": 1.5, "onset_of_direct_absorption_at_10_per_μm_eV": 7.42, "direct_absorption_at_589_nm_per_μm": 0, "efficiency_of_an_ideal_solar_cell_0.5_μm_thick_by_direct_absorption_percent": 0.0}, "ground_state": {"method": "r²SCAN+U", "program": "dft", "energy_above_hull_meV_per_atom": 7, "magnetic_order": "ferromagnetic", "kind_of_order_is_decided_in_this_method": false}, "notes_on_the_results": {"notes": ["Every transition is moved up by 2.53 eV, which makes the least direct gap 4.57 eV, as in HSE06. That is also its band gap.", "The transition across r²SCAN+U's least direct gap, at Γ, is forbidden or nearly so: its Kane energy 2|p|²/m is under 0.01 eV. No transition at that point up to 3.0 eV higher has a mean Kane energy of 1 eV.", "Direct absorption that is under 1 per μm, but can still matter in a thick piece, begins at the least direct gap of 4.57 eV.", "Some polarisation reaches 1 per μm at 6.03 eV, and at 6.12 eV all of them do, a spread of 0.09 eV. By axis, it is first reached at 6.12 eV across c and 6.03 eV along c.", "Up to 12 eV, the mean ε₂, smoothed by 0.1 eV, has peaks of 0.38 at 6.8 eV, 0.54 at 7.5 eV, 0.84 at 8.4 eV and 2.5 at 10.3 eV.", "The shift exceeds the gap that it corrects, so the strength of the absorption near the edge is uncertain. Where that absorption is strong, the index is uncertain too, even at long wavelengths. In a magnet one shift for all transitions is crude, and those within an ion's own shell, which colour many such crystals, are missing. r²SCAN+U misplaces the f levels of Ce, so the transitions from or to them are unreliable.", "The remaining notes are on the crystal's structure and ground state.", "The magnetic order is undecided, since the lowest states are too close to rank with confidence.", "The gap depends on the order: in r²SCAN+U and on the same k-points, another state, with opposed spins and no net moment, has a gap that is 0.10 eV wider."]}, "run_times": {"this_property": ["HSE06 single point with band energies (10 atoms, 81 k-points, bands at 3 k-points, spin-polarised): 3.9 min on 16 vCPUs (Intel Xeon).", "r²SCAN+U single point with independent-particle optics, 2 runs (10 atoms, 432 k-points, spin-polarised): 28 s (1 k-point for the optics, 26 empty bands) and 86 s (38 empty bands, k·p interpolation between the k-points) on 16 vCPUs (Intel Xeon).", "Together these used 92 vCPU-minutes."]}}